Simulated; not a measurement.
{"formula": "YTe", "space_group": "Fm-3m", "property": "surface energy and work function", "of": {"face": "(1 1 0)", "termination": "half a plane of YTe, with YTe at 2.17 Å beneath it as cut"}, "method": {"name": "r²SCAN+rVV10 on a slab", "program": "dft", "known_error": "In our r²SCAN tests, work functions were 0.2 eV too low on average and up to 0.7 (37 faces of 16 crystals), and five elements' mean surface energies within 21% of measurement; compounds' are untested."}, "notes": ["The surface stress is rough: in our test on one face of a metal, it went from 0.8 to 1.9 N/m with the mesh and the thickness.", "The cut leaves half of one plane on each side, and a face that ends in a whole plane can have very different values.", "The cut breaks 15.0 Y–Te (3.07 Å) bonds per nm², for the two new faces together.", "The slab is bare and stoichiometric. A learned potential (PET-OMat) chose its cut and starting positions, from which r²SCAN+rVV10 relaxed it, with its middle held. A reconstruction may have been missed, and no other thickness was tried.", "The values leave out spin–orbit coupling.", "The remaining notes are on the crystal's structure and ground state.", "A real form can lie above another if it is made at high pressure or temperature. DFT can also misrank two forms, as r²SCAN puts rutile above anatase, and hcp Co above bcc."], "caution": "The crystal's structure or ground state is in some doubt; see the notes after the results.", "values": {"surface_energy_J_per_m2": 0.82, "work_function_eV": 2.85, "tensile_surface_stress_averaged_over_directions_N_per_m": 1.1, "outer_atoms_move_out_from_slab_middle_A": {"Y": -0.45, "Te": 0.15}}, "structure": {"cell": {"a": 6.138}, "sites": [["Y", "4a", 0, 0, 0], ["Te", "4b", 0.5, 0.5, 0.5]], "relaxed_in": "r²SCAN+rVV10", "starting_structure": "a measured one from the Crystallography Open Database", "slab": {"atoms": 28, "thickness_A": 15.2, "surface_cell": {"a": 6.14, "b": 8.68, "gamma": 90.0}}}, "ground_state": {"method": "r²SCAN+rVV10", "program": "dft", "energy_above_hull_meV_per_atom": 35, "magnetic_order": "none"}, "notes_on_the_results": {"notes": ["Another cut of this face gives 0.87 J/m².", "The remaining notes are on the crystal's structure and ground state.", "The crystal lies 35 meV per atom above another structure of this formula, one built by analogy with a form of ScTe, in space group P6_3/mmc."]}, "run_times": {"this_property": ["The learned potential PET-OMat, first guess at the structure, which DFT may not use (2 atoms): 10 s on 4 vCPUs (AMD EPYC).", "The learned potential PET-OMat, screening and relaxations of candidate slabs, 3 runs (at most 112 atoms): from 19 s (1 face) to 44 s (8 faces) on 16 vCPUs (AMD EPYC), summing to 94 s.", "r²SCAN+rVV10 relaxation in a fixed cell, 6 runs (cell with vacuum): from 11 s (10 atoms, 81 k-points, 4 steps) to 38 s (28 atoms, 30 k-points, 4 steps) on 16 vCPUs (AMD EPYC), summing to 2.2 min.", "r²SCAN+rVV10 single point, 7 runs: from 24 s (10 atoms, 169 k-points, cell with vacuum) to 64 s (4 atoms, 1,976 k-points) on 4 vCPUs (AMD EPYC), summing to 4.3 min.", "r²SCAN+rVV10 single point, 4 runs (cell with vacuum): from 19 s (14 atoms, 117 k-points) to 33 s (28 atoms, 63 k-points) on 16 vCPUs (AMD EPYC), summing to 1.7 min.", "Together these used 1.8 vCPU-hours.", "These runs were for 6 cuts of its faces together."]}}